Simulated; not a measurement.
{"title": "Diffusion of Hf through NbAl₃, by Al vacancies", "series": ["Guests in NbAl₃, on the Al site", "Hf in intermetallic compounds, on a host atom's site"], "method": "Plane-wave PAW DFT in our DFT code, in a neutral periodic cell of the ideal crystal, of fixed size, at 0 K, with no zero-point energy or spin–orbit coupling. The learned potential PET-OMat-S 1.0 proposed starting structures, and gives none of the values. r²SCAN relaxed them with quicker settings: a 2×2×2 k-mesh, a smearing of 0.2 eV, coarser grids, larger cores for a host's late metals, and plane waves that fade out around 390 eV. r²SCAN's energies are single points at those structures, on a 6×6×5 mesh (interpolated from a coarser one) with that cutoff at 390 eV and a search for lower electronic and magnetic states, and are extrapolated from a smearing of 0.1 eV to none. PBEsol, RPBE and optB86b-vdW gave single points on the coarse mesh, with spin only where r²SCAN has moments and with those structures stretched to each one's own lattice, and take r²SCAN's correction for the mesh.", "search": "The potential found 17 forms and tried 59 paths between them. r²SCAN then made 15 relaxations, screened the saddles that could matter by single points, and made 6 climbing-image elastic bands, from bent starts. No saddle's vibrations were calculated. The search allows one vacancy, within 5.2 Å of the guest, and at most one host atom on a wrong site, so it leaves out clusters of vacancies. This is diffusion through the perfect lattice, while in a real film grain boundaries are often much faster.", "definitions": "The migration barrier is the highest saddle of the lowest path found on which the guest can travel without end, over the defect's lowest form. The pair has to travel as a whole, so the vacancy must also get round the guest, or leave it and come back. A binding energy is positive where the two attract. The activation energies are the highest saddle over the lone guest on its site, with and without the cost of making the vacancy, and hold at low temperature while few guests are paired. But where a vacancy costs less than the binding energy, most guests on these sites are paired in equilibrium, so the one with equilibrium vacancies counts from the pair, and equals the migration barrier. Clusters aren't allowed for. A guest that prefers another sort of site has to pay that difference too. A removed host atom goes to a reservoir at either of two limits. Each is where the host meets that pure element (body-centred cubic Nb; face-centred cubic Al) or, if that comes first, where the other element's vacancies cost nothing. Each method has its own limits, which are named as in r²SCAN. These are outer bounds, which ignore antisites, the host's other compounds and any that the guest would form. A relaxation volume is by how much the defect would swell the crystal at a fixed shape (which the bulk modulus also assumes), and directions are on the conventional cell's three axes.", "known_errors": "Against measurements, the main method's activation energies with equilibrium vacancies, taken at a pure element's chemical potential or midway between the two and not at these records' narrower limits, were 51% off on average (2.25 eV, and at worst 101% too high, for Mo in MoSi₂) for 10 cases in TiC, ZrC, NbC, NiAl, MoSi₂, TiSi₂, CoSi₂ and TiN, and 9 were too high. That misses our mark for the values. The other functionals erred alike. The cell's size and the search's limits explain a part. The rest, which wasn't tested, is probably that real samples are off stoichiometry, and diffuse by clusters of defects or along boundaries. So diffusion in a real film may be many decades faster. The barrier wasn't checked apart from the other terms. In tests, a final mesh 1.6 times as dense moved 9 barriers by 0.01 eV on average (0.4% of their size, and 0.03 eV at most), and 21 vacancies' formation energies by 0.03 eV on average (1.4% of their size, and 0.13 eV at most). Cells of twice the size moved 14 barriers by 0.09 eV on average (3.0% of their size, and 0.39 eV at most), and 12 vacancies' formation energies by 0.07 eV on average (2.3% of their size, and 0.29 eV at most). VASP in our DFT code's place moved 7 barriers by 0.01 eV on average (0.3% of their size, and 0.02 eV at most), and 4 vacancies' formation energies by 0.01 eV on average (0.3% of their size, and 0.02 eV at most). The search can miss a lower path or form. Of 53 routes that a test searched again, twice as hard and with other potentials, 4 ended with a saddle or a resting form over 0.1 eV lower, and 2 with one that much higher, by up to 23% of the barrier. Binding energies are less sure in proportion. The denser mesh moved 7 of them by 0.03 eV on average (9% of their size, and 0.06 eV at most), and the larger cells moved 10 by 0.04 eV (10%, and 0.14 eV at most).", "doubts": ["Some of these results are doubtful; see the notes after them."], "host": {"name": "NbAl₃", "structure": "TiAl₃ type", "space_group": "I4/mmm (139)", "r²SCAN lattice constants, Å": [3.835, 3.835, 8.579], "r²SCAN bulk modulus, GPa": 136, "supercell": "108 sites, at least 11.5 Å from their images", "formation energy, eV per atom": {"r²SCAN": -0.48, "PBEsol": -0.42, "RPBE": -0.42, "optB86b-vdW": -0.42}, "r²SCAN mean Bader charges, e": {"Nb": -0.58, "Al": 0.19}, "r²SCAN chemical potentials, in eV from the pure elements'": {"Nb-rich": {"Nb": 0.0, "Al": -0.64}, "Al-rich": {"Nb": -1.93, "Al": 0.0}}}, "values": {"migration barrier, eV": {"r²SCAN": 1.4, "PBEsol": 1.24, "RPBE": 1.2, "optB86b-vdW": 1.2}, "vacancy's formation energy, eV": {"against pure Al": {"r²SCAN": 2.42, "PBEsol": 2.29, "RPBE": 2.06, "optB86b-vdW": 2.18}, "Nb-rich": {"r²SCAN": 1.78, "PBEsol": 1.73, "RPBE": 1.5, "optB86b-vdW": 1.62}, "Al-rich": {"r²SCAN": 2.42, "PBEsol": 2.29, "RPBE": 2.06, "optB86b-vdW": 2.18}}, "activation energy with equilibrium vacancies, eV": {"Nb-rich": {"r²SCAN": 2.97, "PBEsol": 2.79, "RPBE": 2.51, "optB86b-vdW": 2.63}, "Al-rich": {"r²SCAN": 3.61, "PBEsol": 3.36, "RPBE": 3.07, "optB86b-vdW": 3.19}}, "binding energy of the lowest pair, eV": {"r²SCAN": 0.21, "PBEsol": 0.18, "RPBE": 0.19, "optB86b-vdW": 0.19}, "activation energy at a fixed concentration of vacancies, eV": {"r²SCAN": 1.18, "PBEsol": 1.06, "RPBE": 1.01, "optB86b-vdW": 1.01}, "the path's highest hop that moves the guest": {"in which": "the guest moves 1.22 Å", "its top over the lowest pair, eV": {"r²SCAN": 0.51, "PBEsol": 0.46, "RPBE": 0.46, "optB86b-vdW": 0.47}}, "directions": "That barrier is for travel within the (0 0 1) plane or any equivalent. A vacancy that goes further than 5.2 Å from the guest wasn't tried, and might open more directions at that barrier.", "migration barrier in all three dimensions (an upper bound), eV": {"r²SCAN": 1.82, "PBEsol": 1.71, "RPBE": 1.61, "optB86b-vdW": 1.62}, "agreement": "r²SCAN, PBEsol, RPBE and optB86b-vdW put the migration barrier from 1.20 to 1.40 eV, a spread of 14% of r²SCAN's value."}, "rates": {"about": "Each is log₁₀ of a rate in s⁻¹, as ν exp(−E/kT) with that functional's energy. ν is 5.7 THz, the frequency in a sine-shaped well of the limiting hop's r²SCAN height, length and mass. That leaves out the entropy and the number of equivalent hops, which can add two or more decades, and an error of 0.1 eV is 0.75 decades at 400 °C.", "one pair's passages over the highest saddle": {"100 °C": {"r²SCAN": -6.1, "PBEsol": -4.0, "RPBE": -3.4, "optB86b-vdW": -3.5}, "400 °C": {"r²SCAN": 2.3, "PBEsol": 3.4, "RPBE": 3.8, "optB86b-vdW": 3.7}, "800 °C": {"r²SCAN": 6.2, "PBEsol": 6.9, "RPBE": 7.1, "optB86b-vdW": 7.1}}}, "the lowest form, in r²SCAN": {"form": "The guest is on a site of Al, 0.02 Å from its centre. Empty site: Al (3.8 Å from the guest).", "guest's nearest atoms' distances, Å": {"Nb": [2.79, 2.79, 2.82, 2.82], "Al": [2.86, 2.86, 2.89, 2.89, 2.89, 2.89, 2.91, 2.91]}, "guest's Bader charge, e": 0.82, "guest's Bader volume, Å³": 15.6, "guest's moment, μB": 0.0, "relaxation volume, Å³": 6.4, "atoms around the guest (x y z from it, Å)": "Nb 2.01 -1.93 0.00; Nb -2.02 -1.93 0.00; Nb -1.98 2.00 0.00; Nb 1.99 2.00 0.00; Al 0.00 -1.98 2.07; Al 0.00 -1.98 -2.06; Al -1.95 0.01 2.13; Al 1.95 0.01 -2.13; Al 1.95 0.01 2.13; Al -1.95 0.01 -2.13; Al 0.00 1.98 2.13; Al 0.00 1.97 -2.14"}, "the highest saddle, in r²SCAN": {"on a hop in which": "an atom of Al moves 2.34 Å", "that atom's nearest atoms' distances, Å": {"Al": [2.62, 2.72, 2.77, 2.91, 3.13], "Nb": [2.63, 2.68], "Hf": [2.87]}, "guest's nearest atoms' distances, Å": {"Al": [2.77, 2.8, 2.87, 2.87, 2.91, 2.92, 2.98, 2.98, 3.48], "Nb": [2.84, 2.88, 2.96, 3.0]}, "guest's moment, μB": 0.0, "relaxation volume, Å³": 7.7, "atoms around the guest (x y z from it, Å)": "Al -1.79 2.12 -0.02; Al 2.02 -1.94 -0.02; Nb -1.75 0.17 -2.24; Al -1.02 -2.68 0.02; Al -1.74 0.12 2.28; Nb 0.21 -1.80 2.24; Al 2.09 2.04 -0.01; Al 0.17 -1.83 -2.27; Nb 0.17 2.05 2.14; Al 0.18 2.06 -2.14; Al 2.10 0.12 2.10; Nb 2.08 0.12 -2.15; Al -3.48 0.03 0.01"}, "path": {"about": "Energies here are r²SCAN's with the quicker settings, over form A, which is the lowest with the final ones. These hops can be repeated without end, and each round advances the guest by 1.92 Å along [1 0 0] on average.", "forms": {"A": {"energy, eV": 0.0, "form": "The guest is on a site of Al, 0.02 Å from its centre. Empty site: Al (3.8 Å from the guest)."}, "B": {"energy, eV": 0.45, "form": "The guest lies off the sites, 0.75 Å from the nearest. Empty sites: Al (0.7 Å from the guest), Al (2.0 Å from the guest)."}, "C": {"energy, eV": 1.09, "form": "The guest is on a site of Al, 0.02 Å from its centre. Empty site: Al (3.8 Å from the guest)."}}, "hops": [{"from": "B", "to": "C", "in which": "an atom of Al moves 2.34 Å", "top, eV": 1.43}, {"from": "C", "to": "B", "in which": "an atom of Al moves 2.34 Å", "top, eV": 1.43}, {"from": "B", "to": "B", "in which": "the guest moves 1.22 Å", "top, eV": 0.53}]}, "notes_on_the_results": {"doubts": ["A host atom's hop limits the path, and atoms can take wrong sites well under its top. Cycles with two host atoms on wrong sites weren't tried, so the barrier is an upper bound."]}, "run_times": ["r²SCAN relaxation of the perfect supercell, in our DFT code (108 atoms): 38 s on 16 vCPUs (AMD EPYC).", "r²SCAN single points at the full cutoff, on the fine mesh with a search for lower electronic states, and on the coarse mesh, in our DFT code, 8 runs (107 to 108 atoms): 24 to 30 s each on one H100.", "single points in PBEsol, RPBE, optB86b-vdW, in our DFT code, 4 runs (107 to 108 atoms): 9 to 33 s each on one H100.", "relaxations of a reference crystal or molecule in each functional, in our DFT code, 8 runs (1 to 4 atoms): 5 to 50 s each on 8 vCPUs (AMD EPYC, Intel Xeon).", "a search for forms and paths with the learned potential PET-OMat-S 1.0, which only proposes structures (107 atoms): 286 s on 8 vCPUs (AMD EPYC).", "a stretch of the search for the lowest path, which is many r²SCAN relaxations and elastic bands, in our DFT code (107 atoms): 95 s on one H100.", "a search for single sites' forms with the learned potential PET-OMat-S 1.0, which only proposes structures, 2 runs (107 to 108 atoms): 66 to 276 s each on 4 vCPUs (AMD EPYC).", "r²SCAN relaxations of one site, in our DFT code, 2 runs (107 to 108 atoms): 104 to 128 s each on 8 vCPUs (AMD EPYC, AMD EPYC 9755)."]}